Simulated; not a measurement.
{"formula": "MnZr4(PO4)6", "space_group": "R-3", "property": "refractive index and optical absorption", "method": {"name": "r²SCAN+U by independent particles, moved to HSE06's gap, without excitons, local fields, phonons or spin–orbit coupling", "program": "dft", "known_error": "We have no test on magnets, and in our tests on 54 other crystals with direct gaps over 1.2 eV, it missed the refractive index measured below the gap by 3% on average."}, "notes": ["In a magnet one shift for all transitions is crude, and those within an ion's own shell, which colour many such crystals, are missing.", "The onsets share the error of HSE06's gap. We have no test on such salts of divalent manganese, and in our tests on ten ionic halides without moments, to which it gave 4 to 6 eV, HSE06 was 1.1 to 2.6 eV narrower than the measured band gap.", "Coordinates of k are in the reciprocal axes of the conventional cell.", "The remaining notes are on the crystal's structure and ground state.", "In our tests on oxides of divalent Mn or Ni, the gap in r²SCAN with a U was mostly too narrow, by up to 1.8 eV.", "r²SCAN+U can choose the wrong magnetic order, or give one to a crystal that really has none."], "caution": "The crystal's structure or ground state is in some doubt; see the notes after the results.", "structure": {"cell": {"a": 8.902, "c": 21.799}, "sites": [["Mn", "3a", 0, 0, 0], ["Zr", "6c", 0, 0, 0.1472], ["Zr", "6c", 0, 0, 0.3667], ["P", "18f", 0.0135, 0.2956, 0.7456], ["O", "18f", 0.0166, 0.1983, 0.6891], ["O", "18f", 0.02, 0.2057, 0.416], ["O", "18f", 0.0181, 0.1999, 0.8039], ["O", "18f", 0.0301, 0.8434, 0.923]], "relaxed_in": "r²SCAN+U (U = 1.7 eV on Mn)", "starting_structure": "a calculated one from the Open Quantum Materials Database"}, "values": {"refractive_index_at_long_wavelengths": 1.68, "electronic_permittivity": 2.81, "refractive_index_at_589_nm": 1.7, "refractive_index_at_589_nm_by_polarisation": {"across c": 1.69, "along c": 1.7}, "birefringence_at_long_wavelengths": 0.007, "birefringence_at_589_nm": 0.007, "abbe_number": 48, "onset_of_direct_absorption_at_1_per_μm_eV": 6.06, "onset_above_band_gap_eV": 0.34, "onset_of_direct_absorption_at_10_per_μm_eV": 6.49, "direct_absorption_at_589_nm_per_μm": 0, "efficiency_of_an_ideal_solar_cell_0.5_μm_thick_by_direct_absorption_percent": 0.0}, "ground_state": {"method": "r²SCAN+U", "program": "dft", "energy_above_hull_meV_per_atom": 2, "magnetic_order": "ferromagnetic", "kind_of_order_is_decided_in_this_method": false}, "notes_on_the_results": {"notes": ["Every transition is moved up by 1.18 eV, which makes the least direct gap 5.81 eV, as in HSE06. The band gap in HSE06 is 5.72 eV, and without a phonon or the flip of a spin nothing is absorbed between the two.", "The transition across r²SCAN+U's least direct gap, at the zone-boundary point k = (0, 0, 1.5), is forbidden or nearly so: its Kane energy 2|p|²/m is under 0.01 eV. The first transition at that point whose mean Kane energy is 1 eV or more lies 0.68 eV higher.", "Some polarisation reaches 1 per μm at 6.03 eV, and at 6.26 eV all of them do, a spread of 0.23 eV. By axis, it is first reached at 6.03 eV across c and 6.25 eV along c. In between, the strongest absorption falls back to 0.79 per μm, at 6.20 eV.", "Up to 13 eV, the mean ε₂, smoothed, has peaks of 3.6 at 7.5 eV, 1.9 at 8.8 eV and 3.2 at 12.4 eV.", "The remaining notes are on the crystal's structure and ground state.", "The magnetic order is undecided, since the lowest states are too close to rank with confidence. The spins lie 8.9 Å or more apart and hardly couple, so they would be paramagnetic at all but the lowest temperatures.", "The gap depends on the order: in r²SCAN+U and on the same k-points, another state, with opposed spins and no net moment, has a gap that is 0.06 eV wider."]}, "run_times": {"this_property": ["HSE06 single point with band energies (35 atoms, 16 k-points, bands at 2 k-points, spin-polarised): 72 s on 16 vCPUs (AMD EPYC).", "r²SCAN+U single point with independent-particle optics, 2 runs (35 atoms, 98 k-points, spin-polarised): 62 s (1 k-point for the optics, 92 empty bands) and 23 min (131 empty bands) on 16 vCPUs (AMD EPYC).", "Together these used 6.6 vCPU-hours."]}}